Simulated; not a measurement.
{"formula": "RbIn3Cr2O8(OH)6", "space_group": "R-3m", "property": "phonon spectrum", "method": {"name": "harmonic phonons by finite displacements in r²SCAN", "program": "The DFT code for the forces and phonopy 4.13 for the interpolation, with our own scripts for the force constants and sums", "known_error": "In our tests of r²SCAN on insulators without moments, the highest optical frequency at Γ, without any longitudinal shift, was typically 1.3% from the measured one (91 crystals) and the entropy at 298 K 1.2% (62), with nine in ten within about 6 and 4%, but one soft polar mode was 30% too low."}, "notes": ["The force constants are from frozen waves at 4 distinct wavevectors, on a superlattice that is at least 15 Å across.", "The LO–TO splitting is from Born charges and ε∞ found by perturbation theory with r²SCAN.", "The optical frequencies at Γ are without the shift of the longitudinal modes.", "The sums over the modes are given whether or not the crystal survives to each temperature, and leave out anharmonicity and thermal expansion.", "An instability between the calculated wavevectors could be missed, as could a weak one to a uniform strain.", "The Debye temperature is that of a Debye spectrum with the same mean frequency, and can lie far from the usual one, which rests on the sound waves.", "The dispersion's lines are in the reciprocal axes of the conventional cell, and run from Γ up to the wave that doubles the primitive cell. A point with * is interpolated, which is least sure for the lowest branches, and can make a real mode imaginary. At ζ = 0 the longitudinal modes have their shift for that direction.", "Wavevectors q are in the reciprocal axes of the conventional cell.", "The remaining notes are on the crystal's structure and ground state.", "In a chromate or an alkali metal's vanadate, the gap in r²SCAN can be too wide, as four were by 15 to 23% in our tests."], "structure": {"cell": {"a": 7.836, "c": 18.055}, "sites": [["Rb", "3a", 0, 0, 0], ["In", "9d", 0.5, 0, 0.5], ["Cr", "6c", 0, 0, 0.3142], ["O", "6c", 0, 0, 0.4041], ["O", "18h", 0.1137, 0.8863, 0.7181], ["O", "18h", 0.128, 0.872, 0.1349], ["H", "18h", 0.1385, 0.8615, 0.5512]], "relaxed_in": "r²SCAN", "starting_structure": "a calculated one from the Materials Cloud three-dimensional crystals database, as copied in the data set Massive Atomic Diversity"}, "values": {"has_imaginary_modes": false, "highest_frequency_cm-1": 3641, "optical_frequencies_at_gamma_cm-1": [61, 61, 71, 96, 96, 98, 98, 106, 108, 108, 120, 133, 135, 135, 174, 174, 190, 191, 191, 191, 195, 195, 216, 217, 217, 237, 248, 308, 308, 357, 357, 366, 368, 368, 383, 383, 385, 396, 396, 404, 412, 412, 424, 433, 497, 509, 509, 519, 519, 542, 550, 550, 592, 592, 678, 892, 892, 902, 902, 913, 913, 945, 954, 970, 1016, 1031, 1031, 1041, 1041, 3608, 3608, 3609, 3609, 3621, 3623], "highest_longitudinal_frequency_at_gamma_cm-1": 3638, "frequencies_at_zone_boundary_cm-1": {"q = (1/2, 0, 1/2)": [38, 47, 58, 63, 76, 83, 86, 96, 103, 104, 106, 108, 113, 119, 119, 129, 145, 171, 172, 177, 187, 190, 197, 198, 209, 215, 225, 225, 236, 237, 314, 333, 353, 359, 360, 365, 367, 370, 376, 391, 400, 408, 410, 413, 425, 426, 457, 474, 493, 510, 519, 526, 534, 562, 563, 590, 601, 667, 894, 899, 906, 913, 915, 930, 953, 957, 989, 1008, 1030, 1032, 1036, 1046, 3608, 3609, 3609, 3614, 3625, 3625], "q = (0, 1/2, 1)": [46, 48, 58, 70, 80, 80, 94, 100, 101, 101, 102, 106, 112, 114, 117, 130, 154, 167, 172, 178, 184, 188, 190, 207, 211, 215, 221, 227, 234, 241, 312, 328, 352, 361, 362, 364, 366, 367, 373, 385, 402, 407, 412, 418, 422, 423, 458, 473, 504, 508, 522, 532, 532, 555, 558, 592, 601, 666, 881, 894, 912, 915, 915, 929, 946, 974, 989, 1010, 1028, 1031, 1034, 1045, 3608, 3609, 3609, 3612, 3628, 3628], "q = (0, 0, 3/2)": [48, 48, 59, 64, 67, 67, 79, 79, 97, 97, 105, 105, 118, 119, 129, 138, 138, 173, 173, 190, 190, 191, 196, 196, 203, 220, 220, 227, 239, 257, 304, 304, 361, 361, 368, 370, 370, 372, 372, 377, 398, 398, 404, 417, 422, 426, 426, 509, 509, 519, 519, 542, 543, 543, 553, 589, 589, 676, 887, 887, 910, 910, 914, 914, 942, 971, 1004, 1015, 1033, 1033, 1039, 1039, 3607, 3607, 3609, 3609, 3627, 3641]}, "dispersion_cm-1": {"(ζ, 0, 0)": {"ζ = 0": [0, 0, 0, 61, 62, 71, 96, 97, 98, 98, 107, 108, 117, 120, 133, 135, 142, 174, 174, 190, 191, 191, 191, 195, 204, 216, 217, 225, 237, 248, 308, 308, 357, 357, 366, 368, 368, 383, 385, 394, 396, 396, 404, 412, 414, 424, 433, 497, 509, 509, 519, 542, 543, 550, 550, 592, 596, 678, 892, 902, 902, 913, 913, 945, 946, 954, 970, 1016, 1031, 1041, 1041, 1041, 3608, 3608, 3609, 3618, 3621, 3623], "ζ = 3/4*": [45, 48, 60, 67, 70, 74, 84, 87, 99, 100, 104, 105, 113, 118, 124, 136, 143, 171, 175, 181, 188, 189, 197, 198, 207, 217, 218, 226, 241, 248, 309, 317, 357, 360, 365, 366, 368, 371, 376, 383, 398, 405, 418, 419, 421, 423, 424, 505, 507, 510, 520, 532, 533, 553, 557, 590, 597, 672, 889, 891, 906, 913, 915, 923, 945, 978, 986, 1017, 1026, 1034, 1038, 1042, 3607, 3608, 3609, 3611, 3625, 3635], "ζ = 3/2": [46, 48, 58, 70, 80, 80, 94, 100, 101, 101, 102, 106, 112, 114, 117, 130, 154, 167, 172, 178, 184, 188, 190, 207, 211, 215, 221, 227, 234, 241, 312, 328, 352, 361, 362, 364, 366, 367, 373, 385, 402, 407, 412, 418, 422, 423, 458, 473, 504, 508, 522, 532, 532, 555, 558, 592, 601, 666, 881, 894, 912, 915, 915, 929, 946, 974, 989, 1010, 1028, 1031, 1034, 1045, 3608, 3609, 3609, 3612, 3628, 3628]}, "(ζ, ζ, 0)": {"ζ = 0": [0, 0, 0, 61, 62, 71, 96, 97, 98, 98, 107, 108, 117, 120, 133, 135, 142, 174, 174, 190, 191, 191, 191, 195, 204, 216, 217, 225, 237, 248, 308, 308, 357, 357, 366, 368, 368, 383, 385, 394, 396, 396, 404, 412, 414, 424, 433, 497, 509, 509, 519, 542, 543, 550, 550, 592, 596, 678, 892, 902, 902, 913, 913, 945, 946, 954, 970, 1016, 1031, 1041, 1041, 1041, 3608, 3608, 3609, 3618, 3621, 3623], "ζ = 1/3*": [48, 57, 62, 70, 71, 80, 84, 99, 100, 103, 106, 112, 114, 114, 117, 121, 160, 163, 169, 183, 185, 190, 191, 199, 213, 216, 222, 229, 231, 239, 310, 345, 346, 359, 361, 365, 368, 371, 372, 383, 402, 409, 411, 415, 423, 425, 474, 475, 489, 499, 517, 517, 552, 554, 563, 596, 596, 666, 889, 897, 905, 914, 916, 935, 945, 964, 994, 1013, 1016, 1032, 1042, 1043, 3607, 3608, 3612, 3613, 3626, 3627], "ζ = 1/2": [46, 48, 58, 70, 80, 80, 94, 100, 101, 101, 102, 106, 112, 114, 117, 130, 154, 167, 172, 178, 184, 188, 190, 207, 211, 215, 221, 227, 234, 241, 312, 328, 352, 361, 362, 364, 366, 367, 373, 385, 402, 407, 412, 418, 422, 423, 458, 473, 504, 508, 522, 532, 532, 555, 558, 592, 601, 666, 881, 894, 912, 915, 915, 929, 946, 974, 989, 1010, 1028, 1031, 1034, 1045, 3608, 3609, 3609, 3612, 3628, 3628]}, "(0, 0, ζ)": {"ζ = 0": [0, 0, 0, 61, 61, 71, 96, 96, 98, 98, 107, 108, 108, 121, 133, 135, 135, 174, 174, 190, 191, 191, 195, 195, 197, 217, 217, 237, 241, 266, 308, 308, 357, 357, 366, 368, 368, 383, 383, 389, 396, 396, 404, 412, 412, 426, 433, 509, 509, 519, 519, 542, 549, 550, 550, 592, 592, 678, 892, 892, 902, 902, 913, 915, 954, 970, 1000, 1016, 1031, 1031, 1041, 1041, 3608, 3608, 3609, 3609, 3623, 3638], "ζ = 3/4*": [33, 33, 47, 63, 63, 65, 89, 89, 98, 98, 107, 107, 112, 120, 132, 136, 136, 173, 173, 187, 187, 192, 198, 203, 203, 215, 215, 230, 244, 259, 306, 306, 359, 359, 367, 369, 369, 376, 376, 384, 402, 402, 404, 415, 415, 423, 426, 511, 511, 519, 519, 542, 544, 544, 551, 592, 592, 677, 888, 888, 907, 907, 913, 916, 948, 971, 1002, 1015, 1032, 1032, 1040, 1040, 3607, 3607, 3609, 3609, 3625, 3639], "ζ = 3/2": [48, 48, 59, 64, 67, 67, 79, 79, 97, 97, 105, 105, 118, 119, 129, 138, 138, 173, 173, 190, 190, 191, 196, 196, 203, 220, 220, 227, 239, 257, 304, 304, 361, 361, 368, 370, 370, 372, 372, 377, 398, 398, 404, 417, 422, 426, 426, 509, 509, 519, 519, 542, 543, 543, 553, 589, 589, 676, 887, 887, 910, 910, 914, 914, 942, 971, 1004, 1015, 1033, 1033, 1039, 1039, 3607, 3607, 3609, 3609, 3627, 3641]}}, "density_of_states": {"bin_width_cm-1": 200, "percent_of_modes": [30, 22, 21, 1, 12, 6, 0, 0, 0, 0, 0, 0, 0, 0, 0, 0, 0, 0, 8]}, "mean_frequency_cm-1": 667, "mean_frequency_by_element_cm-1": {"Rb": 88, "In": 164, "Cr": 446, "O": 426, "H": 1648}, "debye_temperature_of_the_mean_frequency_K": 1279, "widest_gap_cm-1": 2561, "branch_groups": [{"branches": 30, "range_cm-1": [0, 266], "kinetic_energy_percent": {"O": 54, "In": 26}}, {"branches": 25, "range_cm-1": [304, 563], "kinetic_energy_percent": {"O": 76, "H": 15}}, {"branches": 2, "range_cm-1": [589, 601], "kinetic_energy_percent": {"H": 93}}, {"branches": 1, "range_cm-1": [665, 678], "kinetic_energy_percent": {"H": 92}}, {"branches": 14, "range_cm-1": [881, 1046], "kinetic_energy_percent": {"O": 46, "H": 40, "Cr": 14}}, {"branches": 6, "range_cm-1": [3607, 3641], "kinetic_energy_percent": {"H": 94}}], "zero_point_energy_meV_per_atom": 124.0, "vibrational_free_energy_meV_per_atom": {"50 K": 124, "100 K": 122, "200 K": 112, "298 K": 96, "600 K": 16, "1000 K": -140}, "vibrational_entropy_J_per_K_mol_atoms": {"50 K": 1.9, "100 K": 5.7, "200 K": 12.8, "298 K": 18.6, "600 K": 31.6, "1000 K": 42.6}, "isochoric_heat_capacity_J_per_K_mol_atoms": {"50 K": 3.6, "100 K": 7.6, "200 K": 13.0, "298 K": 16.3, "600 K": 20.5, "1000 K": 22.3}, "isochoric_specific_heat_at_298_K_J_per_g_K": 0.553, "mean_on_site_force_constant_N_per_m": {"Rb": 46, "In": 284, "Cr": 996, "O": 319, "H": 269}, "rms_displacement_along_one_axis_at_298_K_Å": {"Rb": 0.13, "In": 0.092, "Cr": 0.096, "O": 0.123, "H": 0.172}, "rms_displacement_along_one_axis_at_0_K_Å": {"Rb": 0.051, "In": 0.037, "Cr": 0.043, "O": 0.066, "H": 0.141}, "rms_displacement_by_axis_at_298_K_Å": {"Rb": {"c": 0.098, "perpendicular to c": 0.143}, "In": {"c": 0.105, "perpendicular to c": 0.085}, "Cr": {"c": 0.084, "perpendicular to c": 0.102}, "O": {"c": 0.12, "perpendicular to c": 0.124}, "H": {"c": 0.203, "perpendicular to c": 0.153}}}, "ground_state": {"method": "r²SCAN", "program": "dft", "energy_above_hull_meV_per_atom": 1, "magnetic_order": "none"}, "notes_on_the_results": {"notes": ["The zone's boundary is listed only where a wave doubles the cell. The softest mode there has 40% of its kinetic energy on In, 32% on Rb and 25% on O, and moves the atoms mostly perpendicular to c. Rb moves furthest."]}, "run_times": {"this_property": ["r²SCAN single point (26 atoms, 4×4×4 k-mesh): 17 s on 4 vCPUs (AMD EPYC).", "r²SCAN single point, 79 runs: from 11 s (26 atoms, 4×4×4 k-mesh) to 39 s (52 atoms, 32 k-points) on 16 vCPUs (AMD EPYC), summing to 34 min.", "r²SCAN DFPT permittivity and Born charges with their ground state (26 atoms, 4×4×4 k-mesh, further k-points of its own for the field's response): 15 s on 16 vCPUs (AMD EPYC).", "phonopy, phonon spectrum and thermal properties from given force constants (26 atoms): 5 s on 4 vCPUs (AMD EPYC).", "phonopy, phonon density of states from given force constants (26 atoms): 3 s on 4 vCPUs (AMD EPYC).", "phonopy, phonon dispersion from given force constants (26 atoms): 2 s on 4 vCPUs (AMD EPYC).", "Together these used 9.1 vCPU-hours."]}}